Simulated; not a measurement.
{"formula": "CuScTe2", "space_group": "C2/m", "property": "spin–orbit splittings at the band edges", "method": {"name": "r²SCAN with spin–orbit coupling", "program": "dft", "known_error": "In our tests on 11 semiconductors with no atom heavier than tellurium, r²SCAN's split-off energies were typically 5% under the measured ones (in Carrier and Wei, arXiv:cond-mat/0403409), while its gaps are usually too narrow, and its spin splittings have had only one test against measurement (Sakano et al., arXiv:1205.3005)."}, "notes": ["The bands, and so the gap, were made self-consistent with spin–orbit coupling, with no atom moved.", "The crystal has an inversion, which with time reversal keeps every level twofold, so no band's spins are split.", "Coordinates of k are in the reciprocal axes of the conventional cell.", "The remaining notes are on the crystal's structure and ground state.", "The ground state's two gaps alone don't show whether spin–orbit coupling has inverted the bands.", "r²SCAN+rVV10 puts Cu's and Ag's filled d levels too high, so such a compound's gap is typically 0.6 to 1.1 eV too narrow, and can close.", "With spin–orbit coupling a gap in r²SCAN+rVV10 is usually too narrow, unless the bands are inverted, so it needn't be nearer the real one than the gap without."], "caution": "Some of these results are doubtful; see the notes after them.", "structure": {"cell": {"a": 15.099, "b": 4.141, "c": 7.174, "beta": 116.93}, "sites": [["Cu", "4i", 0.0642, 0, 0.4122], ["Sc", "4i", 0.2606, 0, 0.2764], ["Te", "4i", 0.1276, 0, 0.8107], ["Te", "4i", 0.3795, 0, 0.7236]], "relaxed_in": "r²SCAN+rVV10", "starting_structure": "a calculated one, made by putting other elements into a structure from the Materials Project or the Crystallography Open Database and relaxing it with the learned potential PET-OMat"}, "values": {"r²SCAN_gap_without_the_coupling_eV": 0.31, "r²SCAN_gap_with_the_coupling_eV": 0.11, "valence_top_at": "Γ", "conduction_bottom_at": "zone-boundary point k = (0.5, 0.5, −0.5)", "valence_split_off_energy_eV": 0.7, "valence_spin_splitting_meV": 0, "valence_spin_splitting_coefficient_α_eV_Å": 0, "conduction_spin_splitting_meV": 0, "conduction_spin_splitting_coefficient_α_eV_Å": 0}, "ground_state": {"method": "r²SCAN+rVV10", "program": "dft", "energy_above_hull_meV_per_atom": 14, "magnetic_order": "none"}, "notes_on_the_results": {"notes": ["In so narrow a gap the coupling may have inverted the bands, which this calculation doesn't check.", "Without the coupling, the valence edge at Γ has three levels within 135 meV. With it, the second pair of levels there lies 86 meV lower than the first, and the third 754 meV lower. That fits one threefold level which the crystal field has split, with a split-off energy of 705 meV, though the levels' orbitals weren't examined.", "Without the coupling, the conduction edge isn't a threefold level that lies clear of the other bands, so it gets no split-off energy.", "The remaining notes are on the crystal's structure and ground state.", "Another structure of this formula, one built by analogy with a form of AgScS₂, in space group R3m, lies 6 meV per atom below the crystal."]}, "run_times": {"this_property": ["r²SCAN single point, 2 runs (8 atoms): 10 s (48 k-points) and 15 s (192 k-points) on 4 vCPUs (AMD EPYC).", "r²SCAN single point with band energies (8 atoms, 135 k-points, bands at 204 k-points): 15 s on 16 vCPUs (AMD EPYC).", "r²SCAN single point with band energies (8 atoms, 135 k-points, bands at 27 k-points): 14 s on 4 vCPUs (AMD EPYC).", "r²SCAN+SOC single point with band energies (8 atoms, 80 k-points, with a search for the band edges over many further k-points): 14 s on 16 vCPUs (AMD EPYC).", "Together these used 10 vCPU-minutes."]}}